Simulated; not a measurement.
{"formula": "LiFeP", "space_group": "P4/nmm", "property": "optical response and colour of a metal", "method": {"name": "r²SCAN", "program": "dft", "known_error": "In our tests on 21 metals, its reflectance near 633 nm missed the measured one by 4 percentage points in the median, but by 19 to 28 in copper, TiN and AuAl₂, and in an earlier test by 38 in VN."}, "notes": ["The spectrum is that of independent particles, without local fields or spin–orbit coupling. The free electrons' damping isn't calculated, but taken as 0.1 eV. The transitions between bands are smeared by 0.1 eV, and their lifetimes, which would smooth peaks and dips, are left out.", "A reflectance is a flat surface's at normal incidence, and the colour is that of its mirror reflection in daylight. They and ε are means over polarisations. The film is free-standing and has that mean ε, and the sunlight is AM1.5G. The sphere is far smaller than the wavelength, and a value for a range is a mean over photon energy.", "These are the figures of the magnetic order that is given, and can change much with that order. The plasma energy and colour can be far off if the moments are false. Its magnetic order, with its orbitals, has less symmetry than the structure, and so adds to any difference between polarisations. Domains, or warmth, would average that part out.", "The remaining notes are on the crystal's structure and ground state.", "In square sheets of Fe in tetrahedra, r²SCAN gives moments that are too large, and often a gap. Real crystals with such sheets are mostly metals, with smaller moments or, as in FeSe and LiFeAs, no magnetic order.", "r²SCAN can give a metal moments that are too large, or that the real one lacks, and can choose the wrong order."], "caution": "Some of these results are doubtful; see the notes after them.", "values": {"unscreened_plasma_energy_of_free_electrons_eV": null, "polarisation_of_plasmon_and_onset": "none, as they are those of the mean ε", "lowest_plasmon_eV": null, "interband_onset_eV": null, "reflectance_percent": {"450 nm": 45, "550 nm": 45, "633 nm": 44, "650 nm": 45}, "permittivity_at_633_nm": {"ε1": 5.7, "ε2": 15}, "interband_ε2": {"0.5 eV": 9.0, "0.75 eV": 8.2, "1 eV": 11, "1.25 eV": 17, "1.5 eV": 19, "2 eV": 15, "3 eV": 9.8, "5 eV": 6.9}, "colour_CIELAB": {"L*": 73, "a*": -1, "b*": 0, "C*": 1}, "sunlight_absorbed_by_an_opaque_piece_percent": 56, "daylight_through_a_10_nm_film_percent": 29, "width_of_hyperbolic_range_eV": null, "absorption_of_a_small_sphere_in_water_um2_per_um3": {"400 to 700 nm": 15, "700 to 1350 nm": 3.5}, "mean_interband_ε2_from_800_to_2500_nm": 13}, "structure": {"origin_choice": 2, "cell": {"a": 3.733, "c": 6.026}, "sites": [["Li", "2c", 0.25, 0.25, 0.349], ["Fe", "2a", 0.75, 0.25, 0], ["P", "2c", 0.25, 0.25, 0.7783]], "relaxed_in": "r²SCAN", "starting_structure": "a calculated one from the Materials Project"}, "ground_state": {"method": "r²SCAN", "program": "dft", "energy_above_hull_meV_per_atom": 0, "magnetic_order": "antiferromagnetic"}, "notes_on_the_results": {"notes": ["In this method it is a semimetal, whose few free carriers depend on how the Fermi level is smeared. Their plasma energy comes out about 1.2 eV (1.3 across c and 1.1 along c), which is too rough to count as a value, and the plasmon gets none either.", "Up to 8 eV, the mean ε₂ of the transitions between bands has local peaks of 20 at 1.7 eV and 7.8 at 5.4 eV. It is already over 1 at 0.3 eV, the lowest energy that is looked at, so no onset is given.", "At 633 nm, by axis, ε is 3.9 + 19i across c and 9.4 + 6.4i along c. Depending on the polarisation, the reflectance runs from 31 to 53%, a contrast of 21 points by the unrounded values.", "Between 0.5 and 5 eV, a small sphere of it in water absorbs with its most prominent peak at 4.00 eV, where its cross-section for each volume is 50 μm² per μm³ and ε is −1.8 + 4.0i for the polarisation that absorbs most. The sphere's plasmon needs ε₁ near −3.5 and a small ε₂.", "From 2.56 eV to 4.54 eV, ε₁ is negative for one polarisation and positive for another, and that is the widest of several such stretches. But to count as hyperbolic it has to be larger in size than ε₂ in both, and no such range is 0.05 eV wide. Within that stretch it comes nearest at 3.20 eV, where ε is −2.6 + 8.7i across c and 4.1 + 3.6i along c.", "The order of its spins splits polarisations that the structure makes alike, so its contrast between polarisations and any hyperbolic range may owe something to that order, and aren't given as values.", "The remaining notes are on the crystal's structure and ground state.", "Learned potentials relaxed some other structures of this formula and put them higher, and DFT didn't calculate them, so one may still be lower.", "In its magnetic order, a distortion strains the crystal by up to 1.5%, which is averaged out in the structure that is given."]}, "run_times": {"this_property": ["r²SCAN single point with independent-particle optics (12 atoms, 512 k-points, 73 empty bands, spin-polarised): 9.7 min on 16 vCPUs (AMD EPYC)."]}}